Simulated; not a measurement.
{"formula": "CdS", "space_group": "F-43m", "property": "a dopant's or impurity's charge states, levels and formation energy", "of": {"defect": "Ti on Cd's site"}, "series": ["Guests on Cd's site in CdS (F-43m)", "Ti on Cd's site in different crystals"], "results": {"r²SCAN": {"method": {"name": "r²SCAN supercell at one k-point, searched from several starting structures in PBEsol, corrected for its size, and set against HSE06's band edges, with the energies of the states that are stable or nearly so from a larger supercell of 128 atoms", "program": "VASP 6.6.1 for the supercells and the alignment of the band edges, and our DFT code for the host's permittivities, gap in HSE06 and competing phases, with our own scripts for the search, the relaxations and the size correction", "known_error": "As it's run here, against 45 measured levels of 3d metals on a site (19 in Si or Ge), this method was 0.21 eV off on average, or 17% of the gap (101% at worst), and mostly too high, where guessing mid-gap is 24% off. Any that it didn't find in the gap (8) count as at its edge. That missed our pass mark, since it often mistook the change from one guest to another. As it's run here, 30 levels of 3d metals were 0.19 eV from measured ones on average, or 22% of their mean depth, and mostly too high. Any that it didn't find in the gap (1) count as at its edge. The tests of the method as it's run here weren't blind: the calculation, and our rules for which values count, were refined after results on those cases had been seen, though nothing was fitted to them. With earlier builds and no larger supercell, a blind test passed our mark on 28 levels of Ti to Cu, nearly all in tetrahedral semiconductors, whose depths were 0.18 eV from measured ones on average (21% of the mean depth), though both in gaps of over 3.5 eV were 0.8 eV too high. Formation energies were checked only for 8 interstitial 3d metals in Si, and were 0.43 eV (16%) from measured ones on average, and mostly too low.", "formation_energies": "They are VASP's, all lowered by 0.03 eV, which is our DFT code's difference from it on single points at a charge of +2, each with its own elements. That is because VASP's PAW files here are lighter."}, "values": {"host_band_gap_in_HSE06_eV": 2.11, "stable_charges": [2, 1, 0], "transition_levels": [{"charges": "+2/+1", "above_valence_band_eV": 1.17, "below_conduction_band_eV": 0.93}, {"charges": "+1/0", "above_valence_band_eV": 2.0, "below_conduction_band_eV": 0.11}], "formation_energy_with_fermi_level_at_valence_band_top_eV": {"+2": -1.93, "+1": -0.76, "0": 1.25}, "formation_energy_with_fermi_level_in_mid_gap_eV": 0.18, "growth_for_these_energies": {"favours_the_defect": "most", "chemical_potentials_from_elements_at_0_K_eV": {"Ti": -1.74, "Cd": 0.0}, "in_equilibrium_with": ["elemental Cd", "solid Ti₃S₄ (structure by analogy)"]}, "unpaired_electrons": {"+2": 0, "+1": 1, "0": 2}, "capture_of_a_carrier": {"charge_before": 1, "captures": "hole", "zero_phonon_line_eV": 1.17, "relaxation_energy_eV": 0.47, "mean_phonon_energy_meV": 36, "huang_rhys_factor": 13.1, "classical_barrier_to_nonradiative_capture_eV": 0.27, "emission_peak_if_radiative_eV": 0.71, "emission_width_at_300_K_eV": 0.39}}, "bader_charges": {"method": "Bader's partition of r²SCAN's density in our DFT code, on VASP's structures and spins, in units of e. They are usually much smaller than formal charges.", "by_the_cell's_charge": {"+2": {"guest": 1.86, "atom_that_it_replaces": 0.94, "nearest_neighbours": [{"element": "S", "count": 4, "mean_charge": -0.97, "in_the_perfect_crystal": -0.94}]}, "+1": {"guest": 1.71, "atom_that_it_replaces": 0.94, "nearest_neighbours": [{"element": "S", "count": 4, "mean_charge": -1.03, "in_the_perfect_crystal": -0.94}]}, "0": {"guest": 1.44, "atom_that_it_replaces": 0.94, "nearest_neighbours": [{"element": "S", "count": 4, "mean_charge": -1.05, "in_the_perfect_crystal": -0.94}]}}}, "second_code": {"method": "Our DFT code repeated the stable states in r²SCAN as single points on VASP's structures and spins, with its own PAW files and its own energies of the elements. It then searched each for a lower electronic state, with the spin free and the atoms held. The structures, the band edges, any change in a larger supercell and any hydrogen-like estimate are taken from the first calculation, so those aren't checked.", "levels_above_valence_band": {"(+2/+1)": {"VASP_eV": 1.17, "dft_eV": 1.17, "difference_as_percent_of_the_gap": -0.2}, "(+1/0)": {"VASP_eV": 2.0, "dft_eV": 2.02, "difference_as_percent_of_the_gap": 0.7}}, "formation_energy_from_the_elements_in_mid_gap": {"VASP_eV": -1.53, "dft_eV": -1.56, "difference_as_percent": -2.2}, "search_by_charge": {"+2": "It found no state more than 0.05 eV lower.", "+1": "It found no state more than 0.05 eV lower.", "0": "It found no state more than 0.05 eV lower."}}, "g0w0": {"method": "Our DFT code ran G₀W₀ from r²SCAN, without spin–orbit coupling, on the host's own cell, with a k-mesh of 4×4×4, and on the defect's closed shells, with the supercell's 54 sites and one k-point. A closed shell's quasiparticle gives the level with the atoms held, and our own code corrects that for the cell's size, taking its charge as a point. VASP's energy of the relaxation that follows is added where an electron leaves, and subtracted where one arrives. A level that takes several electrons at once is the mean of its steps. These levels weren't converged in the cell's size or checked against measurements, and a d or f level can depend strongly on the functional from which G₀W₀ starts.", "host's_gap_eV": 2.37, "levels": {"(+2/+1)": {"r²SCAN's_level_as_percent_of_HSE06's_gap": 56, "G₀W₀'s_level_above_its_valence_band_eV": 1.41, "as_percent_of_its_gap": 60, "steps": [{"from_charge": 2, "to_charge": 1, "G₀W₀'s_level_with_the_atoms_held_eV": 1.8, "r²SCAN's_relaxation_energy_eV": 0.41, "change_in_a_larger_supercell_eV": 0.03}]}}}}, "HSE06": {"method": {"name": "HSE06 supercell at one k-point, with the atoms relaxed from where r²SCAN left them after a search in PBEsol, and corrected for its size, with r²SCAN's changes of energy in a larger supercell of 128 atoms", "program": "Our DFT code, after the semilocal runs in VASP 6.6.1, with our own scripts for the search, the relaxations and the size correction", "known_error": "As it's run here, against 45 measured levels of 3d metals on a site (19 in Si or Ge), this method was 0.18 eV off on average, or 16% of the gap (101% at worst), where guessing mid-gap is 24% off. Any that it didn't find in the gap (7) count as at its edge. That missed our pass mark, since it often mistook the change from one guest to another. As it's run here, 30 levels of 3d metals were 0.18 eV from measured ones on average, or 21% of their mean depth. Any that it didn't find in the gap (5) count as at its edge. The tests of the method as it's run here weren't blind: the calculation, and our rules for which values count, were refined after results on those cases had been seen, though nothing was fitted to them."}, "values": {"host_band_gap_eV": 2.11, "stable_charges": [2, 1, 0], "transition_levels": [{"charges": "+2/+1", "above_valence_band_eV": 0.84, "below_conduction_band_eV": 1.27}, {"charges": "+1/0", "above_valence_band_eV": 1.9, "below_conduction_band_eV": 0.21}], "capture_of_a_carrier": {"charge_before": 2, "captures": "electron", "zero_phonon_line_eV": 1.27, "relaxation_energy_eV": 0.55, "mean_phonon_energy_meV": 39, "huang_rhys_factor": 14.0, "classical_barrier_to_nonradiative_capture_eV": 0.24, "emission_peak_if_radiative_eV": 0.72, "emission_width_at_300_K_eV": 0.43}}}, "DD-RSH-CAM": {"method": {"name": "DD-RSH-CAM supercell at one k-point, with the atoms relaxed from where r²SCAN left them after a search in PBEsol, and corrected for its size, with r²SCAN's changes of energy in a larger supercell of 128 atoms", "program": "Our DFT code, after the semilocal runs in VASP 6.6.1, with our own scripts for the search, the relaxations and the size correction", "known_error": "As it's run here, against 42 measured levels of 3d metals on a site (19 in Si or Ge), this method was 0.23 eV off on average, or 19% of the gap (89% at worst), where guessing mid-gap is 24% off. Any that it didn't find in the gap (7) count as at its edge. That missed our pass mark, since it often mistook the change from one guest to another. It gave no value for 3 more. As it's run here, 27 levels of 3d metals were 0.44 eV from measured ones on average, or 51% of their mean depth. We count that as a miss. Any that it didn't find in the gap (7) count as at its edge. It gave no value for 3 more, which may be the harder ones. The tests of the method as it's run here weren't blind: the calculation, and our rules for which values count, were refined after results on those cases had been seen, though nothing was fitted to them."}, "values": {"host_band_gap_eV": 2.68, "stable_charges": [2, 1, 0], "transition_levels": [{"charges": "+2/+1", "above_valence_band_eV": 0.85, "below_conduction_band_eV": 1.83}, {"charges": "+1/0", "above_valence_band_eV": 2.13, "below_conduction_band_eV": 0.55}], "capture_of_a_carrier": {"charge_before": 2, "captures": "electron", "zero_phonon_line_eV": 1.83, "relaxation_energy_eV": 0.6, "mean_phonon_energy_meV": 40, "huang_rhys_factor": 15.0, "classical_barrier_to_nonradiative_capture_eV": 0.62, "emission_peak_if_radiative_eV": 1.22, "emission_width_at_300_K_eV": 0.45}}}}, "agreement": "The functionals r²SCAN, HSE06 and DD-RSH-CAM agree that this defect can turn positive (a donor level), and that it is stable at a charge of +2, +1 and 0. A level counts here however deep it is, and needn't dope the crystal. Of the levels that can be compared, (+2/+1) differs most: r²SCAN, HSE06 and DD-RSH-CAM put it 55%, 40% and 32% of the way up their gaps, and differ by 23% of the gap. These results aren't independent: the hybrids start from r²SCAN's structures and spins, or from each other's, and try no other charge, and r²SCAN takes HSE06's band edges.", "formation_energy_from_the_elements_in_mid_gap": {"about": "The guest comes from its element at 0 K, and any atom that it replaces returns to its own, so no compound limits their chemical potentials. The Fermi level is in the middle of HSE06's gap, and each method has its own lowest charge there. The elements have r²SCAN's structures and magnetic orders in each method, but for weak moments and moves worth under 0.05 eV, and any change that r²SCAN found in a larger supercell is added in each. Unless it's noted otherwise, the r²SCAN and rev-vdW-DF2 values are VASP's, shifted by our DFT code's difference from it on single points in r²SCAN. The HSE06 value comes from the same code and supercells as its levels, with no dispersion forces. The rev-vdW-DF2 value comes from single points in VASP on r²SCAN's structures and spins, at each charge within 0.5 eV of the lowest in r²SCAN. HSE06's and rev-vdW-DF2's formation energies haven't been checked against measurements. The charge in mid-gap is +2 in r²SCAN, +1 in HSE06, +2 in rev-vdW-DF2. HSE06's value rests on elemental Ti, and a hybrid is poorly suited to a metal with partly filled d bands.", "r²SCAN": {"program": "VASP, shifted towards our DFT code", "charge": 2, "energy_eV": -1.56}, "HSE06": {"program": "our DFT code", "charge": 1, "energy_eV": -1.75, "by_charge_with_fermi_level_at_valence_band_top_eV": {"+2": -3.65, "+1": -2.8, "0": -0.9}}, "rev-vdW-DF2": {"program": "VASP, shifted towards our DFT code", "charge": 2, "energy_eV": -1.5}, "agreement": {"on_the_sign": "they agree", "spread_eV": 0.25, "spread_as_percent_of_the_mean_size": 16}}, "explaining_quantities": {"about": "These are for the first supercell, and the charges that came out stable, except those whose energy is only an estimate. Each functional relaxes from the last one's structure, and stops once it's predicted to gain under 8 meV more (16 in r²SCAN, after its first step), so distances may be a few hundredths of an Å off its own minimum, or still the last one's. One k-point can split bonds that should be equal, by as much as 6% for a soft centre in a narrow gap, and so a splitting of that size doesn't show a real distortion. A guest's move off its site may be false too. Orbitals are Kohn–Sham ones at the supercell's one k-point, which misses the band edges, and count from that functional's own valence-band top with no correction for the cell's charge, so they aren't transition levels. The nearest atoms needn't all be bonded.", "host_band_edges_on_r²SCAN's_structure_with_the_mean_potentials_aligned": {"r²SCAN": {"valence_band_top_eV": 0.0, "conduction_band_bottom_eV": 1.53}, "HSE06": {"valence_band_top_eV": -0.39, "conduction_band_bottom_eV": 1.72}}, "host_static_permittivity_in_r²SCAN_principal_values": [9.1, 9.1, 9.1], "r²SCAN": {"moments_and_shares": "within VASP's atomic spheres", "nearest_atoms_of_the_replaced_atom_Å": {"S": [2.54, 2.54, 2.55, 2.55]}, "by_charge": {"+2": {"no_atom_moved_in_this_functional": true, "nearest_atoms_Å": {"S": [2.3, 2.3, 2.32, 2.32]}, "guest_off_its_site_Å": 0.03, "largest_move_of_a_host_atom_Å": 0.27, "the_cell's_moment_μB": 0, "highest_filled_orbital": {"eV": -0.17, "percent_on_the_guest": 1}, "lowest_empty_orbital": {"eV": 1.46, "percent_on_the_guest": 85}}, "+1": {"nearest_atoms_Å": {"S": [2.39, 2.39, 2.39, 2.39]}, "guest_off_its_site_Å": 0.03, "largest_move_of_a_host_atom_Å": 0.17, "the_cell's_moment_μB": 1, "moment_on_the_guest_μB": 0.89, "highest_filled_orbital": {"eV": 1.13, "percent_on_the_guest": 85}, "lowest_empty_orbital": {"eV": 1.7, "percent_on_the_guest": 87}}, "0": {"nearest_atoms_Å": {"S": [2.46, 2.46, 2.47, 2.48]}, "guest_off_its_site_Å": 0.05, "largest_move_of_a_host_atom_Å": 0.1, "the_cell's_moment_μB": 2, "moment_on_the_guest_μB": 1.57, "highest_filled_orbital": {"eV": 2.01, "percent_on_the_guest": 89}, "lowest_empty_orbital": {"eV": 2.41, "percent_on_the_guest": 4}}}}, "HSE06": {"moments_and_shares": "Hirshfeld's and Voronoi's, in our DFT code", "nearest_atoms_of_the_replaced_atom_Å": {"S": [2.54, 2.54, 2.55, 2.55]}, "by_charge": {"+2": {"nearest_atoms_Å": {"S": [2.28, 2.28, 2.3, 2.3]}, "guest_off_its_site_Å": 0.03, "largest_move_of_a_host_atom_Å": 0.28, "the_cell's_moment_μB": 0, "highest_filled_orbital": {"eV": -0.2, "percent_on_the_guest": 1}, "lowest_empty_orbital": {"eV": 2.32, "percent_on_the_guest": 66}}, "+1": {"nearest_atoms_Å": {"S": [2.4, 2.4, 2.4, 2.4]}, "guest_off_its_site_Å": 0.04, "largest_move_of_a_host_atom_Å": 0.17, "the_cell's_moment_μB": 1, "moment_on_the_guest_μB": 0.91, "highest_filled_orbital": {"eV": 0.36, "percent_on_the_guest": 63}, "lowest_empty_orbital": {"eV": 2.7, "percent_on_the_guest": 71}}, "0": {"nearest_atoms_Å": {"S": [2.49, 2.49, 2.5, 2.5]}, "guest_off_its_site_Å": 0.03, "largest_move_of_a_host_atom_Å": 0.06, "the_cell's_moment_μB": 2, "moment_on_the_guest_μB": 1.72, "highest_filled_orbital": {"eV": 1.58, "percent_on_the_guest": 78}, "lowest_empty_orbital": {"eV": 3.03, "percent_on_the_guest": 2}}}}, "DD-RSH-CAM": {"moments_and_shares": "Hirshfeld's and Voronoi's, in our DFT code", "nearest_atoms_of_the_replaced_atom_Å": {"S": [2.54, 2.54, 2.55, 2.55]}, "by_charge": {"+2": {"nearest_atoms_Å": {"S": [2.28, 2.28, 2.29, 2.29]}, "guest_off_its_site_Å": 0.03, "largest_move_of_a_host_atom_Å": 0.28, "the_cell's_moment_μB": 0, "highest_filled_orbital": {"eV": -0.21, "percent_on_the_guest": 0}, "lowest_empty_orbital": {"eV": 3.15, "percent_on_the_guest": 61}}, "+1": {"nearest_atoms_Å": {"S": [2.4, 2.4, 2.4, 2.4]}, "guest_off_its_site_Å": 0.04, "largest_move_of_a_host_atom_Å": 0.17, "the_cell's_moment_μB": 1, "moment_on_the_guest_μB": 0.93, "highest_filled_orbital": {"eV": -0.18, "percent_on_the_guest": 2}, "lowest_empty_orbital": {"eV": 3.55, "percent_on_the_guest": 12}}, "0": {"nearest_atoms_Å": {"S": [2.51, 2.51, 2.51, 2.51]}, "guest_off_its_site_Å": 0.03, "largest_move_of_a_host_atom_Å": 0.05, "the_cell's_moment_μB": 2, "moment_on_the_guest_μB": 1.77, "highest_filled_orbital": {"eV": 0.97, "percent_on_the_guest": 75}, "lowest_empty_orbital": {"eV": 3.65, "percent_on_the_guest": 1}}}}}, "structure": {"host": {"relaxed_in": "r²SCAN", "relaxed_by": "our DFT code", "cell": {"a": 5.878}, "sites": [["Cd", "4a", 0, 0, 0], ["S", "4c", 0.25, 0.25, 0.25]], "starting_structure": "a measured one from the Crystallography Open Database"}, "defect_in_r²SCAN": {"supercell_vectors_Å": [[-8.816, 0.0, 8.816], [0.0, 8.816, 8.816], [-8.816, 8.816, 0.0]], "the_16_nearest_atoms_from_the_guest_by_charge_Å": {"+2": [["S", -1.32, 1.35, -1.32], ["S", 1.32, 1.36, 1.31], ["S", -1.35, -1.32, 1.34], ["S", 1.35, -1.31, -1.36], ["Cd", 2.96, -2.93, 0.04], ["Cd", -2.97, -2.93, -0.06], ["Cd", -0.06, -2.93, -2.97], ["Cd", 0.06, -2.94, 2.97], ["Cd", 2.96, -0.02, 2.96], ["Cd", -2.97, 0.09, 2.96], ["Cd", -2.97, -0.02, -2.97], ["Cd", 2.97, 0.09, -2.98], ["Cd", 0.05, 3.0, -2.97], ["Cd", -0.07, 3.01, 2.97], ["Cd", 2.97, 3.01, -0.08], ["Cd", -2.98, 3.01, 0.06]], "+1": [["S", -1.4, 1.38, -1.36], ["S", 1.4, 1.38, 1.36], ["S", 1.41, -1.36, -1.38], ["S", -1.42, -1.36, 1.37], ["Cd", -0.01, -2.91, -2.94], ["Cd", 0.01, -2.92, 2.94], ["Cd", 2.95, -2.93, 0.02], ["Cd", -2.96, -2.93, -0.02], ["Cd", 2.94, 0.01, 2.95], ["Cd", 0.01, 2.96, -2.94], ["Cd", -2.95, 0.01, -2.95], ["Cd", -0.02, 2.97, 2.94], ["Cd", -2.95, 0.05, 2.95], ["Cd", 2.95, 0.05, -2.96], ["Cd", 2.94, 2.97, -0.03], ["Cd", -2.95, 2.97, 0.02]], "0": [["S", -1.44, -1.4, 1.43], ["S", 1.43, -1.4, -1.44], ["S", 1.41, 1.46, 1.41], ["S", -1.42, 1.45, -1.42], ["Cd", 2.93, -2.89, -0.02], ["Cd", -0.02, -2.89, 2.93], ["Cd", -2.94, -2.89, 0.01], ["Cd", 0.01, -2.89, -2.94], ["Cd", 2.92, 0.06, 2.92], ["Cd", -2.94, 0.04, 2.93], ["Cd", 2.93, 0.04, -2.94], ["Cd", -2.93, 0.06, -2.93], ["Cd", 2.92, 2.97, 0.0], ["Cd", 0.0, 2.97, 2.92], ["Cd", -2.93, 2.97, -0.01], ["Cd", -0.01, 2.97, -2.93]]}}}, "notes": {"on all the methods": ["Charges from +2 to −2 were calculated, in a supercell of 54 atoms whose images lie 12.5 Å apart. There, at one mean-value k-point, away from Γ, VASP relaxed 35 defect structures with PBEsol, and then, with r²SCAN, the best at each charge that the defect held. A relaxation stops, often at its first step in the second functional, once it is predicted to gain under 4 meV more in the first or 8 meV in the second (16 after its first step), and that gain is counted. One that runs out of steps may have up to 50 meV left. The size correction (after Kumagai and Oba) uses a static permittivity of 9.1. Of the structures in PBEsol, 12 began from random distortions, at charges of +2, +1 and 0. Where PBEsol left other forms near the best there, the lowest few were relaxed in r²SCAN too. Last, one in PBEsol began from the best structure of a nearby charge. That stage found no clearly lower state that is counted.", "Only the nearest neighbours are listed, so longer bonds may be left out.", "Every value leaves out spin–orbit coupling, which in r²SCAN narrows the host's gap by 0.02 eV (1%).", "The host was relaxed with its symmetry kept. On a coarser k-mesh that both codes took, VASP's gap with the supercell's PAW files differs from our DFT code's in HSE06 by −0.006 eV (−0.3%), and in DD-RSH-CAM by +0.008 eV (+0.3%).", "DD-RSH-CAM's share of exact exchange comes from the electronic permittivity in r²SCAN, and wasn't made self-consistent. Fitted to the screening in the random-phase approximation on r²SCAN's bands, its inverse range is 1.23 Å⁻¹.", "The search can still miss a lower structure. In 91 settled defects of a random sample, twelve further random starting structures at each charge that they held lowered the least energy at some Fermi level by over 0.1 eV in 11, in r²SCAN's first supercell. The median of those falls was 0.4 eV (17% of the gap), and the largest 1.9 eV. Counting unstable charges too, 27 of 424 states fell by over 0.1 eV. This record's values include no such further random structures.", "To scale any error here, 0.1 eV is 4.7% of this crystal's gap in HSE06. The tests and other runs of ours that the methods' notes cite mostly used earlier builds of the programs."], "on r²SCAN": ["Aligned by the mean electrostatic potential, HSE06's valence-band top lies 0.39 eV below r²SCAN's, and its conduction-band bottom 0.19 eV above r²SCAN's, whose gap is 1.53 eV with the supercell's settings. Unless it is said below, a deep level stays put while those edges move, so its depth changes by that edge's shift.", "With r²SCAN, VASP also relaxed the states that are stable or nearly so in a larger supercell, of 128 atoms whose images lie 16.6 Å apart, and corrected them likewise. That changed their energies by −0.04 eV at +2, −0.01 eV at +1 and 0.00 eV at 0. The results include those changes, while the structures and the relaxation that follows a capture are the first cell's. Any other charge takes the change of the nearest one that was repeated. Counting from the valence-band top, the first cell alone gave (+2/+1) at 1.15 eV; (+1/0) at 1.99 eV.", "At a charge of +2, it has 4 S at 2.31 Å, where Cd had 4 S at 2.55 Å. At a charge of +1, with one unpaired electron and 88% of the atoms' spin on one Ti, it has 4 S at 2.39 Å, where Cd had 4 S at 2.55 Å. At a charge of 0, with two unpaired electrons and 89% of the atoms' spin on one Ti, it has 4 S at 2.47 Å, where Cd had 4 S at 2.55 Å.", "At a charge of +1 the defect can capture a hole from the valence-band top, which frees 1.17 eV. The atoms then move, by 2.2 amu^½ Å in mass-weighted distance, and give 0.47 eV to phonons, so the emission peaks at 0.71 eV. Of that relaxation, 0.15 eV is the correction for the cell's size, mostly for the ions' polarisation beyond it. The motion and its forces are only those within the cell. By the forces that set off that motion, the phonons' mean energy is 36 meV, and so the Huang–Rhys factor is 13. That makes the band 0.30 eV wide at half its height in the cold, and 0.39 eV at 300 K. The two states' parabolas cross 0.27 eV up, which is the classical barrier to capture without light. Any error in HSE06's gap passes into these energies. Stiff modes rule the phonons' mean energy, so the Huang–Rhys factor is a lower bound. This isn't the light of a transition within Ti's own d or f shells, which wasn't calculated. In our tests of an earlier version of this method in GaN, emission peaks were 0.15 to 0.9 eV too low, or 4 to 26% of its gap.", "Where Ti has a partly filled d or f shell, its levels are less sure, since r²SCAN misplaces such a shell.", "No formation energy is given at a charge of −2, where the spin that lay lowest in PBEsol had some of its charge in a band, so that the one that was kept may be an excited state.", "With the Fermi level less than 0.96 eV above the valence-band top its energy is below zero, so it would form until it had pushed the Fermi level back.", "The chemical potentials rest on energies at 0 K in r²SCAN, by our DFT code, of the elements, the host and any competing phases, each relaxed within its symmetry and searched for lower magnetic states in small cells. Those phases were picked from lists of known and predicted crystals by earlier calculations and learned potentials' estimates, so one may have been missed. Unmeasured cells that seem to be only the host with a little of the guest weren't counted.", "The potentials depend on a compound of which our lists have no measured structure. If it isn't really so stable, the defect would usually cost less."], "on HSE06": ["Our DFT code then relaxed the perfect cell and five of the defect's structures in HSE06, on the same lattice. The perfect cell's atoms hardly moved. The valence-band top is the perfect cell's highest level, moved by HSE06's step from its k-point to the true top, and the gap of 2.1 eV is HSE06's by our DFT code.", "At each structure's end our DFT code searched for a lower electronic state, with the net spin free. The atoms were held in that search, so it can miss a state that is lower only once they have moved. At a charge of −2 it found a state 0.67 eV lower, with a net moment of 2.0 μB, which isn't counted, since a carrier is in a band or a wide orbital there, which gains too much by exchange with itself in so small a cell.", "With r²SCAN, VASP also relaxed the states that are stable or nearly so in a larger supercell, of 128 atoms whose images lie 16.6 Å apart, and corrected them likewise. That changed their energies by −0.04 eV at +2, −0.01 eV at +1 and 0.00 eV at 0. HSE06 wasn't run in that cell, and its energies at those charges are given the same changes. Any other charge takes the change of the nearest one that was repeated.", "As the Fermi level rises through the gap, the defect's charge goes from +2 to +1, then 0. (+2/+1) lies 0.84 eV above the valence-band top and 1.27 eV below the conduction-band bottom. (+1/0) lies 1.90 eV above the valence-band top and 0.21 eV below the conduction-band bottom. No negative state was found to be stable in the gap.", "Counting from the valence-band top, the study from r²SCAN's energies, in the same gap, has (+2/+1) at 1.17 eV; (+1/0) at 2.00 eV.", "At a charge of +2, it has 4 S at 2.29 Å, where Cd had 4 S at 2.55 Å. At a charge of +1, with one unpaired electron and 90% of the atoms' spin on one Ti, it has 4 S at 2.40 Å, where Cd had 4 S at 2.55 Å. At a charge of 0, with two unpaired electrons and 86% of the atoms' spin on one Ti, it has 4 S at 2.50 Å, where Cd had 4 S at 2.55 Å.", "The defect's own relaxation in HSE06 gained 0.01 eV at +2, 0.00 eV at +1, 0.01 eV at 0 and 0.06 eV at −2.", "At a charge of +2 the defect can capture an electron from the conduction-band bottom, which frees 1.27 eV. The atoms then move, by 2.2 amu^½ Å in mass-weighted distance, and give 0.55 eV to phonons, so the emission peaks at 0.72 eV. Of that relaxation, 0.09 eV is the correction for the cell's size, mostly for the ions' polarisation beyond it. The motion and its forces are only those within the cell. By the forces that set off that motion, the phonons' mean energy is 39 meV, and so the Huang–Rhys factor is 14. That makes the band 0.34 eV wide at half its height in the cold, and 0.43 eV at 300 K. The two states' parabolas cross 0.24 eV up, which is the classical barrier to capture without light. Any error in HSE06's gap passes into these energies. Stiff modes rule the phonons' mean energy, so the Huang–Rhys factor is a lower bound. This isn't the light of a transition within Ti's own d or f shells, which wasn't calculated. This hybrid's light, as it's calculated here, wasn't checked against measurement.", "Where Ti has a partly filled d or f shell, its levels are less sure, since its starting structures and spins come from semilocal functionals, and a hybrid too can misplace such a shell."], "on DD-RSH-CAM": ["Our DFT code then relaxed the perfect cell and five of the defect's structures in DD-RSH-CAM, on the same lattice. The perfect cell's atoms hardly moved. The valence-band top is the perfect cell's highest level, moved by DD-RSH-CAM's step from its k-point to the true top, and the gap of 2.7 eV is DD-RSH-CAM's by our DFT code. DD-RSH-CAM's share of exact exchange falls from 100% at short range to 18% at long range, which is the inverse of the crystal's electronic permittivity, and is half way between at 0.4 Å.", "At each structure's end our DFT code searched for a lower electronic state, with the net spin free. The atoms were held in that search, so it can miss a state that is lower only once they have moved. For the states that count it found none more than 0.03 eV lower.", "With r²SCAN, VASP also relaxed the states that are stable or nearly so in a larger supercell, of 128 atoms whose images lie 16.6 Å apart, and corrected them likewise. That changed their energies by −0.04 eV at +2, −0.01 eV at +1 and 0.00 eV at 0. DD-RSH-CAM wasn't run in that cell, and its energies at those charges are given the same changes. Any other charge takes the change of the nearest one that was repeated.", "As the Fermi level rises through the gap, the defect's charge goes from +2 to +1, then 0. (+2/+1) lies 0.85 eV above the valence-band top and 1.83 eV below the conduction-band bottom. (+1/0) lies 2.13 eV above the valence-band top and 0.55 eV below the conduction-band bottom. No negative state was found to be stable in the gap.", "Counting from the valence-band top, the study from r²SCAN's energies, in HSE06's gap of 2.1 eV, has (+2/+1) at 1.17 eV; (+1/0) at 2.00 eV. That puts (+2/+1) 0.93 eV and (+1/0) 0.11 eV below HSE06's conduction-band bottom.", "At a charge of +2, it has 4 S at 2.29 Å, where Cd had 4 S at 2.55 Å. At a charge of +1, with one unpaired electron and 93% of the atoms' spin on one Ti, it has 4 S at 2.40 Å, where Cd had 4 S at 2.55 Å. At a charge of 0, with two unpaired electrons and 89% of the atoms' spin on one Ti, it has 4 S at 2.51 Å, where Cd had 4 S at 2.55 Å.", "In DD-RSH-CAM some of the charge is in a band at a charge of −2, so that state is left out.", "The defect's own relaxation in DD-RSH-CAM gained 0.02 eV at +2, 0.00 eV at +1 and 0.02 eV at 0.", "At a charge of +2 the defect can capture an electron from the conduction-band bottom, which frees 1.83 eV. The atoms then move, by 2.3 amu^½ Å in mass-weighted distance, and give 0.60 eV to phonons, so the emission peaks at 1.22 eV. Of that relaxation, 0.09 eV is the correction for the cell's size, mostly for the ions' polarisation beyond it. The motion and its forces are only those within the cell. By the forces that set off that motion, the phonons' mean energy is 40 meV, and so the Huang–Rhys factor is 15. That makes the band 0.37 eV wide at half its height in the cold, and 0.45 eV at 300 K. The two states' parabolas cross 0.62 eV up, which is the classical barrier to capture without light. Any error in DD-RSH-CAM's gap passes into these energies. Stiff modes rule the phonons' mean energy, so the Huang–Rhys factor is a lower bound. This isn't the light of a transition within Ti's own d or f shells, which wasn't calculated. This hybrid's light, as it's calculated here, wasn't checked against measurement.", "Where Ti has a partly filled d or f shell, its levels are less sure, since its starting structures and spins come from semilocal functionals, and a hybrid too can misplace such a shell."]}, "run_times": ["HSE06 single point, with a search for lower states, in our DFT code, 2 runs (54 atoms): 259 to 2,209 s each on 8 vCPUs (AMD EPYC, Intel Xeon).", "HSE06 relaxation, with a search for lower states, in our DFT code, 6 runs (54 atoms): 117 to 6,239 s each on 8 vCPUs (AMD EPYC, Intel Xeon).", "HSE06 band edges of the host in our DFT code (2 atoms): 27 s on 16 vCPUs (Intel Xeon).", "DD-RSH-CAM single point, with a search for lower states, in our DFT code, 2 runs (54 atoms): 482 to 1,845 s each on 8 vCPUs (Intel Xeon).", "DD-RSH-CAM relaxation, with a search for lower states, in our DFT code, 6 runs (54 atoms): 222 to 2,341 s each on 8 vCPUs (AMD EPYC, Intel Xeon).", "DD-RSH-CAM band edges of the host in our DFT code (2 atoms): 34 s on 16 vCPUs (Intel Xeon).", "HSE06 single point of a reference in our DFT code, 2 runs (2 atoms): 21 to 24 s each on 8 vCPUs (AMD EPYC).", "r²SCAN single point, with a search for lower states, in our DFT code, 4 runs (54 atoms): 43 to 443 s each on 8 vCPUs (AMD EPYC, Intel Xeon).", "r²SCAN single point of a reference in our DFT code, 2 runs (2 atoms): 5 to 8 s each on 8 vCPUs (AMD EPYC).", "G₀W₀ of the host in our DFT code (2 atoms): 7 s on 16 vCPUs (AMD EPYC).", "G₀W₀ of a doped supercell in our DFT code (54 atoms): 104 s on 16 vCPUs (AMD EPYC)."]}